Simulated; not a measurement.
{"formula": "BaPdGe2", "space_group": "Pmmn", "property": "orbital make-up of the electronic states", "method": {"name": "r²SCAN, with Löwdin's projections of the states", "program": "our DFT code", "known_error": "In our tests on 61 crystals, our DFT code and VASP agreed within 0.05 eV on a centre and 1 point on a share nine times in ten, but another choice of orbitals often changes a share by 10 to 60% of itself, and typically moves a centre by 0.1 eV, or by 0.3 for an early metal's d and 0.7 for a metal's p."}, "notes": ["Our DFT code projects the states on free atoms' orbitals, made orthogonal by Löwdin's method, and our own script averages over energy, so counts and shares are approximate.", "A shell's centre is the mean energy of the middle 80% of its filled states, over all its element's atoms, and its marks are the means around their 10% and 90% points. Its count includes its share of the bonds, so a formally empty shell has one too.", "Energies are from the Fermi level, and states are counted down to −12 eV, or −17 for Ba 5p, Ge 4s and Ge 4p. A shell may have gaps between its marks, so its centre is a mean and needn't be a level. Weight in a distant band can pull a mark far out, and the centre too.", "Densities of states are of both spins, and are converged to about 5%, except beside narrow peaks and in dips. Those at the Fermi level are averaged over about 0.1 eV, so beside a steep edge they take in its tail.", "The rest of the states lies in shells that aren't named, such as most elements' outer s, or in no orbital, as between the atoms. Most metals' empty p shells aren't projected on, so their neighbours' counts and shares take in part of that weight.", "The empty d shell of Ba is projected on for the shares, and not for the counts.", "The d shell of Ba is wide enough to take in part of the neighbours' states, so its weight at the Fermi level can be too high.", "These states are calculated without spin–orbit coupling, which would split Ba 5p."], "structure": {"origin_choice": 2, "cell": {"a": 4.303, "b": 6.953, "c": 6.481}, "sites": [["Ba", "2a", 0.25, 0.25, 0.1302], ["Pd", "2b", 0.25, 0.75, 0.4151], ["Ge", "4e", 0.25, 0.0528, 0.6469]], "relaxed_in": "r²SCAN", "starting_structure": "a calculated one from the Alexandria database"}, "values": {"filled_shells": {"Ba 5p": {"electrons_per_atom": 6.0, "centre_eV": -13.72, "lower_mark_eV": -14.0, "upper_mark_eV": -12.9}, "Pd 4d": {"electrons_per_atom": 9.3, "centre_eV": -3.48, "lower_mark_eV": -5.2, "upper_mark_eV": -1.9}, "Ge 4s": {"electrons_per_atom": 1.6, "centre_eV": -8.24, "lower_mark_eV": -10.6, "upper_mark_eV": -2.7}, "Ge 4p": {"electrons_per_atom": 3.0, "centre_eV": -2.76, "lower_mark_eV": -7.3, "upper_mark_eV": -0.6}}, "states_at_the_fermi_level_per_eV_per_atom": 0.3, "mean_states_per_eV_per_atom_in_ranges_from_the_fermi_level": {"−1.5 to 0 eV": 0.53, "−0.3 to 0 eV": 0.36, "0 to 0.3 eV": 0.26, "0 to 1.5 eV": 0.32}, "shares_at_the_fermi_level_percent": {"Ge 4p": 49, "Ba 5d": 25, "Pd 4d": 16, "Ge 4s": 3, "the rest": 7}, "states_at_the_fermi_level_per_eV_per_atom_of_its_element": {"Ba 5d": 0.3, "Pd 4d": 0.19, "Ge 4s": 0.016, "Ge 4p": 0.3}}, "ground_state": {"method": "r²SCAN", "program": "our DFT code", "energy_above_hull_meV_per_atom": 17, "magnetic_order": "none"}, "notes_on_the_results": {"notes": ["Within 1.5 eV of the Fermi level the density of states, per eV and atom and averaged over about 0.1 eV, is highest (0.76) at the lower end of that range. Within 1.5 eV of the Fermi level it is lowest (0.23) at +0.25 eV."]}, "run_times": {"this_property": ["Our DFT code, r²SCAN single point with density of states, 2 runs (8 atoms, 240 k-points, 1,500-point k-mesh for the density of states): 16 to 17 s each on 16 vCPUs (AMD EPYC).", "Of these, the runs added for the analysis of the shells (methods run: r²SCAN) used 4.5 vCPU-minutes.", "Of these, the runs added for the analysis of the Fermi level (methods run: r²SCAN) used 4.3 vCPU-minutes.", "A calculation may also rest on runs that weren't added for it."]}}